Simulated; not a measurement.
{"formula": "Co3Ni", "space_group": "Cmmm", "property": "Bader charges", "method": {"name": "r²SCAN, with Bader's analysis of the density", "program": "our DFT code", "known_error": "In our tests on over 100 crystals, our DFT code's and VASP's mean charges of an element differed by 0.01 e in the median, and by about 0.3 e at most, in perchlorates, where our DFT code's match a calculation with all the electrons."}, "notes": ["Sites are numbered by element in the order of the structure's list, and are given only where an element's atoms differ by 0.05 e or more.", "A Bader charge is not an oxidation state: in a salt it's usually smaller, and in an alloy it also counts how the atoms share the space.", "Our own script averages the atoms' charges, and gives any maximum of the density on a bond between two like atoms of a non-metal or metalloid to those atoms.", "Electrons between the atoms, as in an electride, count as an atom's unless the density has a maximum there.", "The remaining notes are on the crystal's structure and ground state.", "r²SCAN puts the magnetic metals Cr, Fe and Co too low in energy beside many of their compounds, so one that has been made can seem unstable, most of all where that element is among its competing phases.", "r²SCAN can give a metal moments that are too large, or that the real one lacks, and can choose the wrong order."], "caution": "The crystal's structure or ground state is in some doubt; see the notes after the results.", "structure": {"cell": {"a": 4.973, "b": 6.959, "c": 2.474}, "sites": [["Co", "2a", 0, 0, 0], ["Co", "4f", 0.25, 0.25, 0.5], ["Ni", "2b", 0.5, 0, 0]], "relaxed_in": "r²SCAN", "starting_structure": "a calculated one from the Alexandria database"}, "values": {"mean_charges_e": {"Co": 0.06, "Ni": -0.18}, "charges_of_unlike_sites_e": {"Co1": 0.02, "Co2": 0.08}, "mean_basin_volumes_Å3": {"Co": 10.6, "Ni": 10.9}}, "ground_state": {"method": "r²SCAN", "program": "our DFT code", "energy_above_hull_meV_per_atom": 32, "magnetic_order": "ferromagnetic"}, "notes_on_the_results": {"notes": ["The remaining notes are on the crystal's structure and ground state.", "The crystal lies 32 meV per atom above another structure of this formula, one from the Materials Project in space group P6_3/mmc."]}, "run_times": {"this_property": ["Our DFT code, r²SCAN single point with Bader charges (4 atoms, 5,040 k-points, spin-polarised): 33 s on 16 vCPUs (AMD EPYC)."]}}